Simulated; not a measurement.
{"formula": "Ti3CuAl2N", "space_group": "Fd-3m", "property": "relaxed structure and formation energy", "method": {"name": "r²SCAN", "program": "dft", "known_error": "On alloys and other crystals with few anions or none in our tests, it missed measured formation enthalpies by 0.05 eV per atom and volumes by 1.5% on average. Its competing phases and elements may have used any of our builds. Put on one zero, their energies agreed within 0.13 meV per atom in nine of ten, but about one magnetic run in fifty ended in another state."}, "notes": ["A learned potential took the relaxation's first steps, and DFT finished it. No distortion of lower symmetry was looked for, except any that an order of spins or orbitals brings, so the crystal may be unstable against one.", "The hull is built from a list of measured and predicted phases of these elements, in the same method. Most of those were relaxed by a learned potential and then loosely by DFT, which in a few left the potential's cell as it was.", "In our tests the cohesive energies of 22 transition metals missed by 0.4 eV per atom on average, and a compound carries its elements' errors in proportion.", "The states at the Fermi level are averaged over about 0.1 eV.", "Our list of phases has no other structure of this formula, so none was compared."], "values": {"formation_energy_eV_per_atom": -0.923, "energy_above_hull_meV_per_atom": 0, "cohesive_energy_eV_per_atom": 5.2, "band_gap_eV": 0.0, "states_at_fermi_level_per_eV_per_atom": 0.65, "unenhanced_sommerfeld_coefficient_mJ_per_K2_per_mol_of_atoms": 1.52, "density_g_per_cm3": 4.92, "volume_Å3_per_atom": 13.25, "magnetic_order": "none", "dimensions_of_bonding": 3, "is_polar": false, "nearest_neighbours_Å": {"Ti–N": 2.11, "Cu–Al": 2.47}, "neighbours": {"Ti": "2 N at 2.11 Å (145° apart), 4 Al (2 at 2.69 and 2 at 3.01 Å), 8 Ti (4 at 2.92 and 4 at 3.06 Å) and 2 Cu at 3.00 Å", "Cu": "6 Al at 2.47 Å and 6 Ti at 3.00 Å [icosahedron]", "Al": "3 Cu at 2.47 Å, 3 Al at 2.69 Å and 6 Ti (3 at 2.69 and 3 at 3.01 Å)", "N": "6 Ti at 2.11 Å [NTi₆ octahedron]"}, "lowest_mixture_of_other_formulas": [{"formula": "Ti2AlN", "space_group": "P6_3/mmc", "share_of_atoms": 0.571, "formation_energy_eV_per_atom": -1.288, "structure_is_from": "the Materials Project"}, {"formula": "TiCuAl", "space_group": "Cmcm", "share_of_atoms": 0.429, "formation_energy_eV_per_atom": -0.401, "structure_is_from": "our own calculations"}], "energy_above_that_mixture_meV_per_atom": -15}, "structure": {"origin_choice": 2, "cell": {"a": 11.407}, "sites": [["Ti", "48f", 0.4443, 0.125, 0.125], ["Cu", "16c", 0, 0, 0], ["Al", "32e", 0.2084, 0.2084, 0.2084], ["N", "16d", 0.5, 0.5, 0.5]], "relaxed_in": "r²SCAN", "before_relaxation": {"source": "a guess, made by putting other elements into another crystal's structure, and relaxing or resizing it with learned potentials", "space_group": "Fd-3m", "origin_choice": 2, "cell": {"a": 11.398}, "sites": [["Ti", "48f", 0.4429, 0.125, 0.125], ["Cu", "16c", 0, 0, 0], ["Al", "32e", 0.2082, 0.2082, 0.2082], ["N", "16d", 0.5, 0.5, 0.5]]}}, "notes_on_the_results": {"notes": ["The formation energy is relative to ω-Ti (lower in r²SCAN than its usual form), fcc Cu, fcc Al and N₂ molecules.", "The relaxed crystal is itself among the listed phases, one built by analogy with a form of Ti₃NiAl₂N.", "Weak moments appear on a coarse mesh of k-points, but not on the finest."]}, "run_times": {"relaxation_and_ground_state": ["The learned potential PET-MAD, first guess at the structure, which DFT may not use (28 atoms): 11 s on 4 vCPUs (AMD EPYC).", "r²SCAN single point, 2 runs (28 atoms): 14 s (3×3×3 k-mesh, spin-polarised) and 20 s (5×5×5 k-mesh, light settings) on 4 vCPUs.", "r²SCAN single point, 12 runs (spin-polarised): from 10 s (28 atoms, 108 k-points, light settings) to 47 s (56 atoms, 54 k-points, light settings) on 16 vCPUs (AMD EPYC), summing to 4.4 min.", "r²SCAN relaxation (28 atoms, 5×5×5 k-mesh, spin-polarised, 5 steps): 19 s on 16 vCPUs (AMD EPYC).", "r²SCAN single point with band energies (28 atoms, 5×5×5 k-mesh, bands at 29 k-points): 10 s on 16 vCPUs (AMD EPYC).", "Together these used 81 vCPU-minutes."]}}